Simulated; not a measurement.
{"material": "amorphous In₁₉Sb₁₉Ge₁₃Se₄₉", "family": "selector and phase-change alloys", "design": {"base": "Se", "second": "Sb", "second_percent": 19, "third": "In", "third_percent": 19, "fourth": "Ge", "fourth_percent": 13}, "nominal_atomic_percent": {"Ge": 13.0, "In": 19.0, "Sb": 19.0, "Se": 49.0}, "method": "One cell of this glass, which learned potentials quenched from the melt and DFT then relaxed. One cell's values scatter about the glass's. The melts were cooled under a load, which was chosen to bring six trial glasses near their measured densities. So fast a quench leaves more disorder than a real glass has, and the composition may really crystallise or unmix. VASP then calculated the cells in r²SCAN+rVV10 at one k-point, without spin. A cell counts as relaxed if no force is over 0.15 eV/Å. A learned potential proposes how the ions follow a strain or a field, and directions in which it slides are pinned. That can leave one cell's modulus a fifth too high. The moduli are Voigt's averages, an upper bound. Neighbours are counted within 0.4 Å of the sum of their covalent radii but not across four-membered rings, and their means are over the atoms. The mean bond length averages each kind of bond's median. The formation energy is from the elements' crystals and molecules, whose runs had their own cutoff and k-meshes, with no correction. The electrons' responses are plain r²SCAN's. The spectrum is of independent electrons on a finer mesh, with the empty bands raised by HSE06's shift. Tauc's line is fitted where α is 100,000 to 400,000 per cm. The index is at 1550 nm, from that spectrum alone. The index leaves out the defects' absorption, below the Tauc gap or under 0.25 eV in r²SCAN. A nearly gapless cell's index can be a fifth from the others'.", "check_against_measurements": {"summary": "Against measurements on chalcogenide films and glasses, this method's mean error, and its root-mean-square error in a change, were: density 3% low and 4% (32 cases, and 1 with no value); Young's modulus 14% low and 20% (32 cases); index 7% high and 11% (18 cases); dielectric constant κ 4% high and 24% (8 cases, and 2 with no value); Tauc gap 22% low and 29% (27 cases). Over amorphous materials of all sorts, they were 1% high and 2% for 50 bond lengths, and 1% high and 13% for 53 coordination numbers. Between like materials the Tauc gap did no better than predicting no change. There were too few cases to judge dielectric constant κ. No formation energy or thermal conductivity was compared.", "properties": {"density": {"bar": "met", "least_change_taken_as_resolved": "10%"}, "Young's modulus": {"bar": "missed, with an error in a change of 20%, against a bar of 13% and 44% for predicting no change", "least_change_taken_as_resolved": "22%"}, "refractive index": {"bar": "missed, with an error in a change of 11%, against a bar of 3.5% and 22% for predicting no change", "least_change_taken_as_resolved": "13%"}, "mean bond length": {"bar": "missed, with an error in a change of 2.7% among films, against a bar of 2% and 22% for predicting no change", "least_change_taken_as_resolved": "4%"}, "mean coordination number": {"bar": "missed, with an error in a change of 13% (15% among films), against a bar of 10% and 69% for predicting no change", "least_change_taken_as_resolved": "17%"}}, "failed": {"Tauc gap, between like materials": "an error in a change of 29%, against a bar of 9% and 24% for predicting no change"}}, "atoms_in_the_cell": {"Ge": 13, "In": 19, "Sb": 19, "Se": 49}, "density_g_per_cm3": 5.394, "youngs_modulus_gpa": 28.815, "mean_coordination": 3.3, "mean_bond_length_angstrom": 2.682, "formation_energy_ev_per_atom": -0.292, "bulk_modulus_gpa": 20.702, "shear_modulus_gpa": 11.362, "failures": [], "structure_from_the_learned_potential": {"cubic_cell_side_angstrom": 14.117, "positions_angstrom": {"Ge": [[7.045, 1.649, 7.792], [7.599, 12.301, 9.809], [1.971, 12.844, 6.758], [1.341, 0.863, 5.566], [5.048, 12.358, 12.187], [3.938, 5.595, 10.935], [1.826, 11.673, 11.888], [1.539, 8.744, 1.538], [1.303, 2.682, 0.675], [11.67, 6.365, 4.756], [8.625, 5.052, 7.826], [0.194, 13.802, 2.765], [9.089, 10.386, 1.877]], "In": [[8.836, 12.807, 12.965], [1.226, 7.148, 9.189], [4.358, 13.546, 4.021], [11.938, 2.986, 2.746], [4.644, 6.756, 3.72], [10.262, 5.418, 11.467], [8.025, 6.438, 0.032], [1.084, 5.672, 3.013], [0.194, 10.396, 10.216], [11.08, 1.641, 6.458], [7.402, 9.098, 5.051], [8.555, 3.808, 3.506], [3.869, 2.135, 7.447], [5.972, 12.935, 1.723], [3.965, 9.947, 4.995], [6.467, 6.052, 10.978], [1.266, 6.138, 12.977], [7.991, 9.085, 11.368], [10.335, 11.497, 5.296]], "Sb": [[12.489, 11.393, 13.403], [11.352, 1.645, 10.727], [12.866, 2.778, 8.476], [4.924, 7.704, 7.549], [0.125, 4.275, 10.985], [11.304, 8.358, 8.701], [7.491, 13.141, 7.194], [1.61, 2.133, 12.067], [5.951, 1.889, 13.698], [6.525, 1.798, 3.653], [11.363, 7.088, 2.107], [0.81, 12.768, 14.08], [1.58, 3.391, 6.419], [4.777, 3.28, 1.839], [13.784, 0.165, 11.143], [11.789, 10.081, 1.781], [13.2, 7.302, 6.864], [0.026, 10.036, 6.471], [2.828, 11.108, 1.281]], "Se": [[11.091, 13.535, 13.881], [2.326, 1.06, 3.307], [13.154, 4.435, 4.539], [5.471, 2.187, 9.49], [0.1, 8.433, 13.805], [4.366, 13.665, 6.731], [5.59, 9.24, 3.07], [9.809, 9.076, 6.048], [7.68, 7.53, 9.244], [7.384, 0.059, 11.302], [3.215, 13.095, 10.625], [8.787, 7.945, 2.357], [6.205, 7.879, 12.956], [9.572, 11.186, 10.745], [13.184, 7.96, 10.596], [2.929, 7.671, 5.677], [8.226, 11.684, 3.733], [14.056, 4.793, 0.828], [10.124, 1.593, 4.022], [2.942, 4.346, 4.309], [2.292, 11.735, 4.394], [12.527, 11.006, 8.329], [13.231, 0.342, 4.95], [10.874, 5.482, 8.925], [5.716, 10.166, 6.947], [13.306, 1.419, 1.217], [6.472, 5.332, 2.137], [0.431, 0.782, 8.671], [4.102, 0.15, 0.165], [10.132, 4.548, 1.507], [3.52, 4.5, 12.992], [3.528, 10.272, 12.994], [7.79, 0.716, 1.051], [2.843, 7.692, 11.297], [3.111, 6.926, 1.457], [12.422, 11.564, 3.758], [0.231, 8.154, 3.469], [7.387, 11.012, 0.212], [7.991, 4.363, 12.274], [5.945, 10.699, 10.362], [1.936, 9.562, 8.271], [9.142, 2.582, 8.293], [2.516, 4.835, 9.141], [10.149, 13.262, 7.243], [9.497, 5.472, 5.41], [11.975, 3.606, 12.389], [10.081, 7.673, 12.774], [6.045, 3.03, 6.042], [6.461, 6.597, 5.788]]}}, "structure_relaxed_by_dft": {"cubic_cell_side_angstrom": 14.204, "positions_angstrom": {"Ge": [[7.059, 1.562, 7.891], [7.643, 12.295, 9.939], [1.87, 13.095, 6.741], [1.381, 1.047, 5.452], [5.122, 12.387, 12.356], [3.987, 5.509, 11.027], [1.869, 11.767, 11.972], [1.513, 8.867, 1.531], [1.258, 2.899, 0.715], [11.51, 6.705, 4.892], [8.639, 5.084, 7.811], [0.16, 13.951, 2.623], [9.124, 10.444, 1.838]], "In": [[8.837, 12.979, 13.143], [1.293, 7.288, 9.263], [4.348, 13.577, 4.04], [12.34, 2.581, 3.371], [4.57, 6.796, 3.765], [10.338, 5.405, 11.457], [8.186, 6.288, 14.189], [0.925, 5.817, 2.941], [0.174, 10.522, 10.312], [11.018, 1.675, 6.626], [7.443, 9.123, 4.965], [8.519, 3.81, 3.442], [3.855, 2.214, 7.433], [5.948, 12.942, 1.735], [3.963, 10.046, 5.071], [6.516, 6.029, 11.027], [1.336, 6.214, 13.079], [8.058, 9.065, 11.467], [10.387, 11.542, 5.252]], "Sb": [[12.559, 11.397, 13.568], [11.525, 1.676, 10.734], [13.012, 2.898, 8.497], [5.028, 7.782, 7.624], [0.208, 4.363, 11.034], [11.634, 8.284, 8.696], [7.576, 13.127, 7.316], [1.642, 2.217, 12.218], [5.927, 1.891, 13.801], [6.56, 1.741, 3.702], [11.153, 6.956, 2.112], [0.807, 12.817, 0.004], [1.644, 3.58, 6.319], [4.798, 3.228, 1.931], [13.981, 0.23, 11.167], [11.853, 10.08, 1.867], [13.707, 7.172, 6.992], [0.263, 9.966, 6.649], [2.839, 11.183, 1.3]], "Se": [[11.191, 13.574, 13.99], [2.394, 1.085, 3.212], [13.216, 4.699, 4.556], [5.436, 2.165, 9.511], [0.182, 8.598, 13.811], [4.309, 13.772, 6.762], [5.502, 9.295, 3.087], [9.853, 9.094, 5.997], [7.72, 7.544, 9.278], [7.424, 0.025, 11.325], [3.334, 13.169, 10.758], [8.694, 8.045, 2.333], [6.309, 7.778, 13.087], [9.604, 11.207, 10.868], [13.25, 8.134, 10.785], [2.938, 7.766, 5.802], [8.24, 11.721, 3.692], [14.005, 4.964, 0.722], [10.076, 1.561, 4.094], [2.886, 4.45, 4.148], [2.242, 11.812, 4.419], [12.68, 11.006, 8.312], [13.31, 0.525, 4.933], [10.961, 5.458, 8.901], [5.805, 10.228, 6.958], [13.318, 1.548, 1.191], [6.341, 5.363, 2.189], [0.57, 0.891, 8.728], [4.096, 0.127, 0.167], [9.967, 4.679, 1.371], [3.587, 4.523, 13.155], [3.561, 10.356, 13.114], [7.806, 0.615, 0.998], [2.971, 7.663, 11.369], [3.063, 7.057, 1.423], [12.417, 11.837, 3.64], [0.239, 8.338, 3.481], [7.406, 11.059, 0.184], [8.061, 4.279, 12.219], [5.976, 10.682, 10.49], [2.148, 9.879, 8.488], [9.1, 2.581, 8.456], [2.568, 4.755, 9.283], [10.203, 13.255, 7.282], [9.684, 5.119, 5.449], [12.064, 3.62, 12.433], [10.138, 7.66, 12.794], [6.142, 2.953, 6.071], [6.491, 6.647, 5.796]]}}, "run_times": ["melt and quench on a learned NEP in LAMMPS, and an anneal on PET-MAD-S 1.6, 6 runs (100 atoms): 884 to 1,449 s each on 4 vCPUs (AMD EPYC, Intel Xeon).", "r²SCAN+rVV10 relaxation in VASP, 6 runs (100 atoms): 611 to 1,559 s each on 16 vCPUs (AMD EPYC, Intel Xeon).", "r²SCAN response to a field in VASP, 3 runs (100 atoms): 3,006 to 5,455 s each on 16 vCPUs (AMD EPYC).", "r²SCAN+rVV10 force constants in VASP, 3 runs (100 atoms): 489 to 929 s each on 16 vCPUs (AMD EPYC, Intel Xeon).", "r²SCAN+rVV10 elastic constants in VASP, 6 runs (100 atoms): 692 to 1,238 s each on 16 vCPUs (AMD EPYC, Intel Xeon).", "HSE06 levels in VASP, 4 runs (100 atoms): 244 to 327 s each on 16 vCPUs (AMD EPYC, Intel Xeon).", "r²SCAN optical spectrum in VASP, 4 runs (100 atoms): 475 to 690 s each on 16 vCPUs (AMD EPYC, Intel Xeon).", "r²SCAN response to a field in VASP, with no result: 7,743 s on 16 vCPUs (AMD EPYC)."]}